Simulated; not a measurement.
{"formula": "K3Sb", "space_group": "P6_3/mmc", "property": "relaxed structure and formation energy", "method": {"name": "r²SCAN+rVV10", "program": "dft", "known_error": "On compounds with a large volume per atom in our tests, it missed measured formation enthalpies by 0.06 eV per atom and volumes by 1.7% on average. Its competing phases and elements may have used one too. Put on one zero, their energies agreed within 0.13 meV per atom in nine of ten, but about one magnetic run in fifty ended in another state."}, "notes": ["A learned potential took the relaxation's first steps, and DFT finished it. No distortion of lower symmetry was looked for, except any that an order of spins or orbitals brings, so the crystal may be unstable against one.", "The values with spin–orbit coupling rest on a further run, with no atom moved. All the others leave it out.", "The hull is built from a list of measured and predicted phases of these elements, in the same method. Most of those were relaxed by a learned potential and then loosely by DFT, which in a few left the potential's cell as it was.", "A label such as K1 counts that element's sites, in the structure's order.", "The formation energy is relative to bcc K and rhombohedral Sb.", "Without spin–orbit coupling, a narrow gap in r²SCAN+rVV10 of a compound of Sb, Te, Hg or Tl can be too wide as well as too narrow.", "With spin–orbit coupling a gap in r²SCAN+rVV10 is usually too narrow, so it needn't be nearer the real one than the gap without."], "structure": {"cell": {"a": 6.029, "c": 10.675}, "sites": [["K", "2b", 0, 0, 0.25], ["K", "4f", "1/3", "2/3", 0.5832], ["Sb", "2c", "1/3", "2/3", 0.25]], "relaxed_in": "r²SCAN+rVV10", "before_relaxation": {"source": "a measured one from the Crystallography Open Database", "space_group": "P6_3/mmc", "cell": {"a": 6.025, "c": 10.693}, "sites": [["K", "2b", 0, 0, 0.25], ["K", "4f", "1/3", "2/3", 0.583], ["Sb", "2c", "1/3", "2/3", 0.25]]}}, "values": {"formation_energy_eV_per_atom": -0.551, "energy_above_hull_meV_per_atom": 0, "cohesive_energy_eV_per_atom": 1.94, "band_gap_eV": 0.79, "gap_is_direct": false, "least_direct_gap_eV": 0.82, "density_g_per_cm3": 2.36, "volume_Å3_per_atom": 42.01, "magnetic_order": "none", "formation_energy_with_spin_orbit_eV_per_atom": -0.552, "band_gap_with_spin_orbit_eV": 0.68, "least_direct_gap_with_spin_orbit_eV": 0.68, "dimensions_of_bonding": 3, "is_polar": false, "nearest_neighbours_Å": {"K–Sb": 3.48}, "neighbours": {"K1": "3 Sb at 3.48 Å and 6 K at 3.91 Å", "K2": "4 Sb (1 at 3.56 and 3 at 3.91 Å) and 7 K (1 at 3.56 and 6 at 3.91 Å)", "Sb": "11 K (3 at 3.48, 2 at 3.56 and 6 at 3.91 Å)"}, "lowest_mixture_of_other_formulas": [{"formula": "K27Sb10", "space_group": "C2/m", "share_of_atoms": 0.925, "formation_energy_eV_per_atom": -0.524, "structure_is_by_analogy": true}, {"formula": "K", "share_of_atoms": 0.075}], "energy_above_that_mixture_meV_per_atom": -67}, "measured": ["Measured at an unlisted temperature: a = 6.025 Å and c = 10.693 Å (Zeitschrift für Physikalische Chemie, Abteilung B: Chemie der Elementarprozesse, Aufbau der Materie 37, 323, 1937; COD 1010296). Cells that old were often given in kX units, and so may be 0.2% too short. The relaxed volume is the same. In the measured cell, the relaxed fractional coordinates put every atom within 0.01 Å of its measured place.", "The measured enthalpy of formation is −0.47 eV per atom, at 298 K, taken here to be of the form with space group P6_3/mmc (quoted by Stevanović et al., Physical Review B, 2012).", "The measured melting point is 1085 K, by thermal analysis (quoted by Villachica, thesis, 1966).", "A measured enthalpy of formation is usually for about 298 K, and from the elements in their standard states. It includes zero-point motion and the heat that the compound and its elements take up from 0 K, which a calculated formation energy leaves out.", "Measured: band gap 1.1 eV (hexagonal, Na3As type, n-type).", "Measured: band gap 1.1 eV (α).", "Measured: band gap 1.1 eV (hexagonal, n-type photocathode).", "Measured: density 2.35 g/cm³ (Na3As type).", "Measured: density 2.35 g/cm³ (hexagonal, calculated density).", "Measured: formation enthalpy -45 kcal/mol (Na3Bi type, 298 K).", "Measured: formation enthalpy -180 kJ/mol (298 K, thermochemical tables).", "Measured: formation enthalpy -188 kJ/mol (hexagonal DO18, 298 K).", "Measured: volume 42.02 Å³/atom (diffraction)."], "notes_on_the_results": {"notes": ["Another structure of this formula, a measured one (COD 1539468) in space group Fm-3m, lies 2 meV per atom above the crystal, which counts as a tie, and its volume is about 11% smaller.", "The relaxed crystal is itself among the listed phases, one from the Materials Project, and the Materials Project or the COD lists a sample in its space group.", "No moments survive from a start with parallel spins.", "The band gap is indirect, from H to Γ. The least direct gap lies at Γ."]}, "run_times": {"relaxation_and_ground_state": ["r²SCAN+rVV10 single point, 2 runs (8 atoms, 48 k-points): 8 s and 11 s (spin-polarised) on 4 vCPUs (AMD EPYC).", "r²SCAN+rVV10 relaxation (8 atoms, 75 k-points, 6 steps): 13 s on 4 vCPUs (AMD EPYC).", "r²SCAN+rVV10 relaxation (8 atoms, 144 k-points, 2 steps): 9 s on 16 vCPUs (AMD EPYC).", "r²SCAN+rVV10 single point with band energies (8 atoms, 75 k-points, bands at 57 k-points): 7 s on 16 vCPUs (AMD EPYC).", "r²SCAN+rVV10 single point with band energies (8 atoms, 75 k-points, bands at 37 k-points): 9 s on 4 vCPUs (AMD EPYC).", "r²SCAN+rVV10+SOC single point with band energies, 2 runs (8 atoms, 48 k-points): 7 s (bands at 10 k-points) and 11 s (with a search for the band edges over many further k-points) on 16 vCPUs (AMD EPYC).", "Together these used 12 vCPU-minutes."]}}